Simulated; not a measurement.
{"formula": "Li8HgAl2", "space_group": "R-3m", "property": "optical response and colour of a metal", "method": {"name": "r²SCAN", "program": "dft", "known_error": "In our tests on 21 metals, its reflectance near 633 nm missed the measured one by 4 percentage points in the median, but by 19 to 28 in copper, TiN and AuAl₂, and in an earlier test by 38 in VN."}, "notes": ["The spectrum is that of independent particles, without local fields or spin–orbit coupling. The free electrons' damping isn't calculated, but taken as 0.1 eV. The transitions between bands are smeared by 0.1 eV, and their lifetimes, which would smooth peaks and dips, are left out.", "A reflectance is a flat surface's at normal incidence, and the colour is that of its mirror reflection in daylight. They and ε are means over polarisations. The film is free-standing and has that mean ε, and the sunlight is AM1.5G. The sphere is far smaller than the wavelength, and a value for a range is a mean over photon energy. The dip is the lowest clear local minimum from 390 to 750 nm, and its place is only rough.", "The lowest plasmon is taken as the first energy at which ε₁ rises through zero with an ε₂ under 2, or under 5 if that zero is sharp. The strongest peak of energy loss can lie far higher."], "values": {"unscreened_plasma_energy_of_free_electrons_eV": 5.57, "least_unscreened_plasma_energy_over_polarisations_eV": 5.32, "polarisation_of_plasmon_and_onset": "none, as they are those of the mean ε", "lowest_plasmon_eV": 2.58, "interband_onset_eV": null, "width_of_clear_window_above_plasmon_eV": 0.0, "reflectance_percent": {"450 nm": 25, "550 nm": 75, "633 nm": 83, "650 nm": 84}, "permittivity_at_633_nm": {"ε1": -11, "ε2": 3.6}, "dip_in_reflectance": {"wavelength_nm": 470, "reflectance_percent": 21}, "interband_ε2": {"0.5 eV": 75, "0.75 eV": 41, "1 eV": 22, "1.25 eV": 16, "1.5 eV": 8.0, "2 eV": 3.0, "3 eV": 11, "5 eV": 2.5}, "plasmonic_quality_−ε1/ε2_at_633_nm": 3.0, "colour_CIELAB": {"L*": 88, "a*": -2, "b*": 47, "C*": 47}, "sunlight_absorbed_by_an_opaque_piece_percent": 25, "daylight_through_a_10_nm_film_percent": 67, "width_of_hyperbolic_range_eV": 0.0, "absorption_of_a_small_sphere_in_water_um2_per_um3": {"400 to 700 nm": 36, "700 to 1350 nm": 2.7}, "mean_interband_ε2_from_800_to_2500_nm": 29}, "structure": {"cell": {"a": 4.588, "c": 30.73}, "sites": [["Li", "6c", 0, 0, 0.0896], ["Li", "6c", 0, 0, 0.1758], ["Li", "6c", 0, 0, 0.2657], ["Li", "6c", 0, 0, 0.3634], ["Hg", "3a", 0, 0, 0], ["Al", "6c", 0, 0, 0.457]], "relaxed_in": "r²SCAN", "starting_structure": "a calculated one from the Open Quantum Materials Database"}, "ground_state": {"method": "r²SCAN", "program": "dft", "energy_above_hull_meV_per_atom": 17, "magnetic_order": "none"}, "notes_on_the_results": {"notes": ["The free electrons' plasma energy is 5.57 eV (5.7 across c and 5.3 along c). With the transitions between bands, the lowest plasmon lies at 2.58 eV, where the mean ε₁ rises through zero and ε₂, with the free electrons' part, is 2.8. With such a loss a zero counts only if its width is under a fifth of its energy, and this one's width is 0.31 eV. By axis, the lowest plasmons are: 2.55 eV across c and 2.62 eV along c.", "Up to 8 eV, the mean ε₂ of the transitions between bands has a local peak of 13 at 3.2 eV. It is already over 1 at 0.3 eV, the lowest energy that is looked at, so no onset is given. It is over 1 at the plasmon, so no clear window, in which it would stay under 1, opens there.", "At 633 nm, depending on the polarisation, it reflects 81% across c and 88% along c, a contrast of 6 points by the unrounded values.", "Between 0.5 and 5 eV, a small sphere of it in water absorbs with its most prominent peak at 2.43 eV, where its cross-section for each volume is 97 μm² per μm³ and ε is −4.2 + 1.8i for the polarisation that absorbs most. By 5 eV that cross-section has risen further, to 195. The sphere's plasmon needs ε₁ near −3.5 and a small ε₂.", "From 3.05 eV to 3.17 eV, ε₁ is negative for one polarisation and positive for another, and that is the widest of several such stretches. But to count as hyperbolic it has to be larger in size than ε₂ in both, and no such range is 0.05 eV wide. Within that stretch it comes nearest at 3.08 eV, where ε is 1.6 + 11i across c and −2.2 + 16i along c."]}, "run_times": {"this_property": ["r²SCAN single point with independent-particle optics (11 atoms, 392 k-points, 83 bands, k·p interpolation between the k-points): 79 s on 4 vCPUs (Intel Xeon)."]}}